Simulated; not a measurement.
{"formula": "Ho2RhSi3", "space_group": "P6_3/mmc", "property": "plasma frequency and Fermi velocity", "method": {"name": "r²SCAN", "program": "Our DFT code and BoltzTraP2 26.3.1", "known_error": "In our tests on 28 metals, its plasma frequencies missed the measured ones by 13% in the median and were mostly too high, most of all in the magnets Fe and FeSn, at 1.7 and 2.6 times the measured."}, "notes": ["BoltzTraP2 interpolated the bands from 270 irreducible k-points. The sums over the Fermi surface are at 300 K, without spin–orbit coupling. The plasma frequency is Drude's, unscreened. All electrons are taken to have one mean free path λ, which isn't calculated. Correlations that make electrons heavier are left out.", "The remaining notes are on the crystal's structure and ground state.", "A measured crystal that otherwise matches it is reported with a distortion to a lower symmetry, which the calculated one lacks.", "Ho is calculated as trivalent, with its 4f electrons held in the core, so their moment and levels are left out. Its PAW file is pslibrary's, regenerated with an added f projector that was set by agreement with VASP."], "values": {"plasma_frequency_eV": 2.79, "rms_fermi_velocity_1e5_m_per_s": 4.83, "resistivity_times_mean_free_path_1e-16_ohm_m2": 33.0, "lowest_plasma_frequency_eV": 2.77, "highest_plasma_frequency_eV": 2.8, "resistivity_times_mean_free_path_along_best_axis_1e-16_ohm_m2": 30.0, "resistivity_times_mean_free_path_along_worst_axis_1e-16_ohm_m2": 34.8}, "structure": {"cell": {"a": 8.115, "c": 7.847}, "sites": [["Ho", "2b", 0, 0, 0.25], ["Ho", "6h", 0.4921, 0.9842, 0.25], ["Rh", "4f", "1/3", "2/3", 0.5311], ["Si", "12k", 0.167, 0.334, 0.5003]], "relaxed_in": "r²SCAN", "starting_structure": "a calculated one from the Materials Project"}, "ground_state": {"method": "r²SCAN", "program": "our DFT code", "energy_above_hull_meV_per_atom": 0, "magnetic_order_without_4f_moments": "none"}, "notes_on_the_results": {"notes": ["The plasma frequency is 2.80 eV in the ab plane and 2.77 along c, with a root mean square of 2.79. On their own k-mesh, these sums have 0.24 states per eV and atom at the Fermi level.", "The resistivity times λ is 34.8 × 10⁻¹⁶ Ω m² in the ab plane and 30.0 along c, with a harmonic mean of 33.0."]}, "run_times": {"this_property": ["Our DFT code, r²SCAN single point with band energies, 7 runs (24 atoms, 5×5×5 k-mesh): from 13 s (bands at 28 k-points) to 48 s (bands at 320 k-points) on 16 vCPUs (AMD EPYC), summing to 3.7 min.", "BoltzTraP2, band interpolation and Boltzmann transport, 4 runs (24 atoms, 7 bands): from 3 s (28 irreducible k-points) to 4 s (270 irreducible k-points) on 4 vCPUs (AMD EPYC), summing to 13 s.", "Together these used 61 vCPU-minutes."]}}